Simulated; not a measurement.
{"formula": "CdZnTe2", "space_group": "Cm", "property": "point defect", "of": {"defect": "Te on Zn's site", "site": ["Zn", "2a", 0.7496, 0, 0.4172]}, "method": {"name": "r²SCAN+rVV10 supercell at one k-point, searched from several starting structures in PBEsol, corrected for its size, and set against HSE06's band edges", "program": "VASP 6.6.1, with our DFT code for the band edges and the permittivity, and pydefect 0.10.1 for the correction"}, "notes": ["Charges from +4 to −2 were calculated, in a supercell of 48 atoms whose images lie 10.6 Å apart. There, at one mean-value k-point, away from Γ, VASP relaxed 30 defect structures with PBEsol, and then, with r²SCAN+rVV10, the best at each charge that the defect held. A relaxation stops, often at its first step in the second functional, once it is predicted to gain under 4 meV more in the first or 8 meV in the second, and that gain is counted. One that runs out of steps may have up to 50 meV left. The size correction (after Kumagai and Oba) uses a static permittivity of 10.0 to 10.6 by axis. Of two sites it is on the one that is lowest at a charge of +4, by 0.10 eV in PBEsol. Its other charges were started only there, and on another site its levels may differ.", "The remaining notes are on the crystal's structure and ground state.", "The gap in r²SCAN+rVV10 is typically 20 to 30% too narrow, by our tests.", "With spin–orbit coupling a gap in r²SCAN+rVV10 is usually too narrow, so it needn't be nearer the real one than the gap without."], "caution": "Some of these results are doubtful; see the notes after them.", "structure": {"cell": {"a": 16.469, "b": 4.433, "c": 7.714, "beta": 117.39}, "sites": [["Cd", "2a", 0, 0, 0], ["Cd", "2a", 0.2414, 0, 0.9093], ["Zn", "2a", 0.4921, 0, 0.4873], ["Zn", "2a", 0.7496, 0, 0.4172], ["Te", "2a", 0.0501, 0, 0.6985], ["Te", "2a", 0.3097, 0, 0.3185], ["Te", "2a", 0.5676, 0, 0.248], ["Te", "2a", 0.8088, 0, 0.7966]], "relaxed_in": "r²SCAN+rVV10", "starting_structure": "a calculated one from the Alexandria database"}, "values": {"host_band_gap_eV": 1.84, "stable_charges": [2, 1, 0, -1, -2], "transition_levels": [{"charges": "+2/+1", "above_valence_band_eV": 0.04, "below_conduction_band_eV": 1.8}, {"charges": "+1/0", "above_valence_band_eV": 0.4, "below_conduction_band_eV": 1.44}, {"charges": "0/-1", "above_valence_band_eV": 0.95, "below_conduction_band_eV": 0.89}, {"charges": "-1/-2", "above_valence_band_eV": 1.18, "below_conduction_band_eV": 0.66}], "formation_energy_with_fermi_level_at_valence_band_top_eV": {"+2": 0.84, "+1": 0.88, "0": 1.27, "-1": 2.23, "-2": 3.4}, "formation_energy_with_fermi_level_in_mid_gap_eV": 1.27, "growth_for_these_energies": {"favours_the_defect": "most", "chemical_potentials_from_elements_at_0_K_eV": {"Te": 0.0, "Zn": -1.07}, "in_equilibrium_with": ["the phases into which the crystal would decompose, in its place", "elemental Te", "solid ZnTe from the Materials Project"]}, "opposite_growth": {"chemical_potentials_from_elements_at_0_K_eV": {"Te": -1.03, "Zn": -0.04}, "in_equilibrium_with": ["the phases into which the crystal would decompose, in its place", "elemental Cd", "solid CdTe from the Materials Project", "solid ZnTe from the Materials Project"], "adds_to_formation_energy_eV": 2.07}, "unpaired_electrons": {"+2": 0, "+1": 1, "0": 0, "-1": 1, "-2": 0}, "capture_of_a_carrier": {"charge_before": -1, "captures": "hole", "zero_phonon_line_eV": 0.95, "relaxation_energy_eV": 0.57, "mean_phonon_energy_meV": 6, "huang_rhys_factor": 103.7, "classical_barrier_to_nonradiative_capture_eV": 0.06, "emission_peak_if_radiative_eV": null, "emission_width_at_300_K_eV": null}}, "ground_state": {"method": "r²SCAN+rVV10", "program": "our DFT code", "energy_above_hull_meV_per_atom": 19, "magnetic_order": "none"}, "notes_on_the_results": {"notes": ["Aligned by the mean electrostatic potential, HSE06's valence-band top lies 0.23 eV below r²SCAN+rVV10's, and its conduction-band bottom 0.21 eV above r²SCAN+rVV10's, whose gap is 1.40 eV with the supercell's settings. These values leave out spin–orbit coupling, which narrows the ground state's gap by 0.25 eV. Unless it is said below, a deep level stays put while those edges move, so its depth changes by that edge's shift.", "At a charge of +2, it has 4 Te at 2.82 to 3.06 Å, where Zn had 4 Te at 2.63 to 2.68 Å. At a charge of +1, with one unpaired electron and 79% of the atoms' spin on two Te, it has 4 Te at 2.82 to 3.33 Å, where Zn had 4 Te at 2.63 to 2.68 Å, and lies 0.6 Å off the site. At a charge of 0, it has 3 Te at 2.85 to 2.98 Å, where Zn had 4 Te at 2.63 to 2.68 Å (of which 1 Te is now 3.57 Å away), and lies 1.1 Å off the site. At a charge of −1, with one unpaired electron and 56% of the atoms' spin on one Te, it has 2 Te at 2.88 to 2.92 Å and 1 Cd at 3.20 Å, where Zn had 4 Te at 2.63 to 2.68 Å (of which 2 Te are now 3.56 to 3.77 Å away), and lies 1.7 Å off the site, and one Te atom has moved 0.9 Å away from the defect's site. At a charge of −2, it has 1 Cd at 2.84 Å, 2 Te at 2.92 to 2.97 Å and 1 Zn at 3.42 Å, where Zn had 4 Te at 2.63 to 2.68 Å (of which 2 Te are now 3.74 to 3.84 Å away), and lies 1.8 Å off the site, and one Te atom has moved 1.2 Å away from the defect's site.", "These energies put the crystal 19 meV per atom above its competing phases of other formulas, which is within the functional's error, so it is taken as level with them, which narrows the chemical potentials' range or fixes them.", "At a charge of −1 the defect can capture a hole from the valence-band top, which frees 0.95 eV. The atoms then move, by 17.0 amu^½ Å in mass-weighted distance, and give 0.57 eV to phonons, so the emission peaks at 0.38 eV. Of that relaxation, 0.04 eV is the correction for the cell's size, mostly for the ions' polarisation beyond it. The motion and its forces are only those within the cell. By the forces that set off that motion, the phonons' mean energy is 6 meV, and so the Huang–Rhys factor is 104. That makes the band 0.13 eV wide at half its height in the cold, and 0.41 eV at 300 K. The two states' parabolas cross 0.06 eV up, which is the classical barrier to capture without light. Any error in HSE06's gap passes into these energies. Stiff modes rule the phonons' mean energy, so the Huang–Rhys factor is a lower bound. By these energies so much of what the capture frees goes to phonons that it would hardly give light, so its peak and width are only for information. In our tests in GaN, this method's emission peaks were 0.15 to 0.9 eV too low.", "That near the valence-band top, and at so high a charge, (+2/+1) may not lie in the gap at all, given the error of the correction for the cell's size.", "With the Fermi level less than 0.14 eV below the conduction-band bottom its energy is below zero, so it would form until it had pushed the Fermi level back.", "The level (+2/+1) lies inside r²SCAN's own valence band, and would leave the gap if it moved with that edge to HSE06's. The charge −1 is stable by only 0.11 eV, which is within this method's error, so it may not be stable at all. Only the nearest neighbours are listed, so longer bonds may be left out.", "The remaining notes are on the crystal's structure and ground state.", "Another structure of this formula, one from the Materials Project in space group I-42d, lies 15 meV per atom below the crystal."], "on_the_method": {"known_error": "This sort of defect wasn't checked systematically, but donors' levels deeper than 0.1 eV were 0.4 eV from measured ones on average, and anion vacancies' 0.6 eV; formation energies were 0.5 eV off for Schottky and Frenkel pairs, nearly all in halides, and a like calculation of neutral oxygen vacancies was 0.8 eV off."}}, "run_times": {"this_property": ["Our DFT code, r²SCAN single point, 2 runs (8 atoms): 11 s (45 k-points) and 26 s (160 k-points) on 4 vCPUs (AMD EPYC).", "Our DFT code, r²SCAN single point with band energies, 2 runs (8 atoms, 45 k-points): 12 s (bands at 5 k-points) and 32 s (bands at 92 k-points) on 4 vCPUs (AMD EPYC).", "Our DFT code, HSE06 single point (8 atoms, 72 k-points): 2.5 min on 16 vCPUs (AMD EPYC).", "Our DFT code, r²SCAN single point with band energies (8 atoms, 80 k-points, bands at 4 k-points): 19 s on 4 vCPUs (AMD EPYC).", "Our DFT code, r²SCAN DFPT Γ-point phonons, permittivity and Born charges with their ground state (8 atoms, 96 k-points, 450-point k-mesh for the density and further k-points of its own for the field's response): 2.1 min on 16 vCPUs (AMD EPYC).", "pydefect, finite-size charge corrections, 29 runs: 2 to 3 s each on 4 vCPUs (AMD EPYC), summing to 75 s.", "Its runs, timed or not, include those on the perfect crystal, and any on an element, but not those behind its hull of competing phases."]}}